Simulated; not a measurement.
{"formula": "Bi12SnO20", "space_group": "I23", "property": "pair of antisites", "of": {"defect": "Bi and Sn on each other's sites", "charge": 0}, "method": {"name": "r²SCAN supercell, relaxed in a fixed cell", "program": "dft", "known_error": "It wasn't checked against measurement; in seven tests a larger cell changed it by up to 0.34 eV, and may change it by more where the two atoms aren't neighbours or leave their sites."}, "notes": ["Two nearby atoms of unlike elements, from among Bi and Sn, were exchanged in a supercell of 66 atoms that repeats every 10.3 Å, and all atoms were relaxed in the fixed cell.", "Only the neutral defect was calculated, though in a crystal with a gap a charged one may cost less.", "The values leave out spin–orbit coupling.", "The remaining notes are on the crystal's structure and ground state.", "With spin–orbit coupling a gap in r²SCAN is usually too narrow, so it needn't be nearer the real one than the gap without."], "caution": "The crystal's structure or ground state is in some doubt; see the notes after the results.", "values": {"energy_to_exchange_two_nearby_atoms_eV": 1.09}, "structure": {"cell": {"a": 10.26}, "sites": [["Bi", "24f", 0.0153, 0.1767, 0.3198], ["Sn", "2a", 0, 0, 0], ["O", "8c", 0.1888, 0.1888, 0.1888], ["O", "8c", 0.3894, 0.3894, 0.3894], ["O", "24f", 0.0119, 0.3661, 0.7455]], "relaxed_in": "r²SCAN", "starting_structure": "a calculated one from the Materials Cloud three-dimensional crystals database, as copied in the data set Massive Atomic Diversity"}, "ground_state": {"method": "r²SCAN", "program": "dft", "energy_above_hull_meV_per_atom": 16, "magnetic_order": "none"}, "notes_on_the_results": {"notes": ["The pair is Bi–Sn (3.75 Å), whose exchange takes 1.09 eV.", "The mean distance to the atoms that were nearest to each site goes from 2.18 to 2.04 Å with Sn on Bi's site (3 O, which end at 1.98 to 2.13 Å) and from 1.97 to 2.22 Å with Bi on Sn's site (4 O, which end at 2.08 to 2.51 Å). The distances that shorten by 0.4 Å or more, to under 3.6 Å, are 1 O–Sn from 2.60 to 1.94 Å, 1 O–Sn from 2.59 to 2.17 Å, 1 Bi–O from 3.78 to 2.46 Å, 1 O–O from 4.35 to 3.02 Å and 1 O–O from 4.74 to 3.51 Å. One O atom moves by 1.6 Å.", "The crystal's gap in r²SCAN is 2.85 eV, and the swap leaves no level deep in it, and no free electrons or holes. Its filled levels lie up to about 0.1 eV above the valence band.", "A learned potential (PET-OMat) gave DFT its first guess, and found no other low minimum by pushing the atoms around this pair, leaving aside any in which it goes back.", "The remaining notes are on the crystal's structure and ground state.", "The ground state's band edges weren't searched for again with spin–orbit coupling, so its gap with that may be too wide.", "Without spin–orbit coupling, a wide gap in r²SCAN of an oxide of Bi is typically within about 10% of the measured edge of absorption."]}, "run_times": {"this_property": ["The learned potential PET-OMat, relaxations of a supercell with an antisite pair (66 atoms, 1 defect position): 59 s on 16 vCPUs (AMD EPYC).", "r²SCAN relaxation in a fixed cell, 2 runs (66 atoms, 2×2×2 k-mesh): 46 s (6 steps) and 59 s (8 steps) on 16 vCPUs (AMD EPYC).", "r²SCAN single point, 3 runs (66 atoms): from 57 s (2×2×2 k-mesh, spin-polarised) to 71 s (3×3×3 k-mesh) on 16 vCPUs (AMD EPYC), summing to 3.1 min.", "r²SCAN single point, 2 runs (33 atoms): 22 s (16 k-points) and 35 s (54 k-points) on 4 vCPUs (AMD EPYC).", "Together these used 97 vCPU-minutes.", "Its runs, timed or not, include those on the perfect crystal."]}}